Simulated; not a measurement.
{"formula": "AlN", "space_group": "P6_3mc", "property": "self-trapping of a carrier as a small polaron", "of": {"carrier": "hole"}, "method": {"name": "r²SCAN supercell at one k-point, searched from several distortions in PBEsol, with the carrier's self-interaction avoided by taking its energy from an orbital of the distorted, neutral cell and its forces from a run with a twentieth of it, and corrected for the cell's size", "program": "VASP 6.6.1, with our DFT code for the permittivities, and pydefect 0.10.1 for the correction", "known_error": "In 34 cases in oxides and halides, of which only three were free holes, it agreed with measurement on whether a carrier traps itself."}, "notes": ["A starting distortion around a single atom was calculated for N, and for no other element.", "The remaining notes are on the crystal's structure and ground state.", "A crystal with this formula and space group has been made, but this one began from another, predicted structure, and needn't have the same arrangement of atoms.", "The gap in r²SCAN is typically 20 to 30% too narrow, by our tests."], "caution": "Some of these results are doubtful; see the notes after them.", "values": {"trapping_energy_eV": 0.0}, "structure": {"cell": {"a": 3.097, "c": 10.034}, "sites": [["Al", "2a", 0, 0, 0], ["Al", "2b", "1/3", "2/3", 0.2489], ["N", "2a", 0, 0, 0.3105], ["N", "2b", "1/3", "2/3", 0.0605]], "relaxed_in": "r²SCAN", "starting_structure": "a calculated one from the Open Quantum Materials Database"}, "ground_state": {"method": "r²SCAN", "program": "our DFT code", "energy_above_hull_meV_per_atom": 13, "magnetic_order": "none"}, "notes_on_the_results": {"notes": ["The supercell has 96 atoms, and its images lie 10.0 Å apart. In that cell, at one mean-value k-point, away from Γ, VASP relaxed two starting distortions with PBEsol, and then with r²SCAN the two lowest that stayed localised. In r²SCAN, at that k-point, the undistorted cell's highest filled orbital is 95% on N, counting only what lies within spheres about the atoms.", "No self-trapped hole was found. Held on a single N (one with 4 Al neighbours), it costs 0.06 eV more than a free hole at the valence-band top, and is on the verge of spreading out. So the trapping energy is given as 0, though that cost is within this method's error. A large polaron, wider than the cell, isn't ruled out.", "The remaining notes are on the crystal's structure and ground state.", "The crystal lies 13 meV per atom above another structure of this formula, a measured one (COD 9008860) in space group P6_3mc too but with its atoms arranged differently."]}, "run_times": {"this_property": ["Our DFT code, r²SCAN single point (8 atoms, 192 k-points): 7 s on 4 vCPUs (AMD EPYC).", "Our DFT code, r²SCAN DFPT Γ-point phonons, permittivity and Born charges with their ground state (8 atoms, 192 k-points, further k-points of its own for the field's response): 11 s on 16 vCPUs (AMD EPYC).", "pydefect, finite-size charge corrections, 4 runs: 2 to 5 s each on 4 vCPUs (AMD EPYC), summing to 13 s."]}}